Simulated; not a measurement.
{"formula": "CsTmCdTe3", "space_group": "Cmcm", "property": "band gap", "method": {"name": "HSE06, without phonons or spin–orbit coupling, but for the values that name the coupling", "program": "our DFT code", "known_error": "In our tests on six semiconductors with 4f electrons in the core, HSE06's gap was narrower than the measured one, mostly an edge of absorption, by 0.35 eV on average and by up to 0.6."}, "notes": ["Real 4f levels can lie within the gap, and absorb light below it.", "Coordinates of k are in the reciprocal axes of the conventional cell.", "The remaining notes are on the crystal's structure and ground state.", "Tm is calculated as trivalent, with its 4f electrons held in the core, so their moment and levels are left out. Its PAW file is pslibrary's, regenerated with an added f projector that was set by agreement with VASP.", "Tm's empty 4f level may really lie below the conduction band, and narrow the gap.", "The ground state's values with spin–orbit coupling are our DFT code's without it, plus the changes that VASP finds in r²SCAN, since our DFT code can't add it with our PAW files that hold 4f electrons in the core."], "caution": "The crystal's structure or ground state is in some doubt; see the notes after the results.", "structure": {"cell": {"a": 4.453, "b": 16.736, "c": 11.683}, "sites": [["Cs", "4c", 0, 0.2509, 0.25], ["Tm", "4a", 0, 0, 0], ["Cd", "4c", 0, 0.5418, 0.25], ["Te", "4c", 0, 0.9363, 0.25], ["Te", "8f", 0, 0.3766, 0.5427]], "relaxed_in": "r²SCAN+rVV10", "starting_structure": "a measured one from the Crystallography Open Database"}, "values": {"band_gap_eV": 2.2, "gap_type": "indirect", "valence_top_at": "Γ", "conduction_bottom_at": "zone-boundary point k = (0, 1, 0)", "least_direct_gap_eV": 2.27, "least_direct_gap_at": "Γ", "band_gap_with_spin_orbit_eV": 1.95, "least_direct_gap_with_spin_orbit_eV": 2.02}, "measured": ["Measured: band gap 2.01 eV (orthorhombic)."], "ground_state": {"method": "r²SCAN+rVV10", "program": "our DFT code", "energy_above_hull_meV_per_atom": 0, "band_gap_eV": 1.84, "band_gap_with_spin_orbit_eV": 1.59, "magnetic_order_without_4f_moments": "none"}, "notes_on_the_results": {"notes": ["The gap with spin–orbit coupling is HSE06's, less the 0.25 eV that the coupling takes from the gap in VASP's r²SCAN on this structure. That is only an estimate, and may be too wide, since VASP's band edges weren't searched for. The least direct gap with it is estimated in the same way. The coupling can't be added in our DFT code, since our PAW files with 4f electrons in the core are only scalar-relativistic.", "The remaining notes are on the crystal's structure and ground state.", "The ground state's band edges weren't searched for again with spin–orbit coupling, so its gap with that may be too wide."]}, "run_times": {"this_property": ["Our DFT code, HSE06 single point with band energies (12 atoms, 24 k-points, bands at 3 k-points): 4.9 min on 16 vCPUs (Intel Xeon)."]}}